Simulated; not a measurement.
{"formula": "K2CdFeO4", "space_group": "I-4", "property": "effective masses", "method": {"name": "r²SCAN+U without spin–orbit coupling or phonons, as the bare bands' conductivity masses, averaged over each edge's carriers at 300 K", "program": "The DFT code and BoltzTraP2 26.3.1"}, "notes": ["A carrier's mass is the harmonic mean over directions.", "The distance to the next band is the least at one k-point, among the states within 0.1 eV of the edge.", "The moments are held in their order, which a real crystal may have lost at 300 K. Another order, even of nearly the same energy, can halve or double a heavy mass.", "The magnetic cell is 4 times as large as the crystal's primitive cell. That folds the bands, so the next band can be the same one, brought from another wavevector.", "These masses can depend strongly on the U, and with the same U two codes differed by a quarter in one of our tests. Real carriers in such a crystal may hop as small polarons, which are left out.", "The remaining notes are on the crystal's structure and ground state.", "In our tests on oxides, the gap in r²SCAN with a U missed measured ones by 0.5 eV on average, and was about as often too wide as too narrow.", "r²SCAN+U can choose the wrong magnetic order, or give one to a crystal that really has none."], "caution": "Some of these results are doubtful; see the notes after them.", "values": {"electron_mass_mₑ": 11, "electron_masses_by_direction_mₑ": {"in the ab plane": 9.8, "along c": 18}, "electron_density_of_states_mass_mₑ": 9.5, "effective_density_of_conduction_states_at_300_K_per_cm3": 7.3e+20, "distance_to_the_next_conduction_band_of_its_spin_eV": 0.01, "hole_mass_mₑ": 5.9, "hole_masses_by_direction_mₑ": {"in the ab plane": 4.3, "along c": 22}, "hole_density_of_states_mass_mₑ": 8.4, "effective_density_of_valence_states_at_300_K_per_cm3": 6.1e+20, "distance_to_the_next_valence_band_of_its_spin_eV": 0.0}, "structure": {"cell": {"a": 5.983, "c": 7.182}, "sites": [["K", "2a", 0, 0, 0], ["K", "2c", 0, 0.5, 0.25], ["Cd", "2b", 0, 0, 0.5], ["Fe", "2d", 0, 0.5, 0.75], ["O", "8g", 0.1575, 0.275, 0.6485]], "relaxed_in": "r²SCAN+U (U = 2.5 eV on Fe)", "starting_structure": "a calculated one from the Alexandria database"}, "ground_state": {"method": "r²SCAN+U", "program": "dft", "energy_above_hull_meV_per_atom": 51, "magnetic_order": "antiferromagnetic"}, "notes_on_the_results": {"notes": ["Two bands of one spin meet at the valence top, to within 5 meV.", "The gap of these bands, 1.38 eV, is well under HSE06's, 2.62, but HSE06 can overstate the gaps of such compounds, so either may be the nearer."], "on_the_method": {"known_error": "We have no test on magnets or on bands as narrow as its electrons' and holes', whose masses depend strongly on the functional and the U, and whose real carriers often hop as small polarons."}}, "run_times": {"this_property": ["r²SCAN+U single point with band energies, 6 runs (32 atoms, 128 k-points, spin-polarised): from 37 s (bands at 1 k-point) to 11 min (bands at 320 k-points) on 16 vCPUs, summing to 27 min.", "BoltzTraP2, band interpolation and Boltzmann transport (32 atoms, 20 bands, 186 irreducible k-points): 8 s on 4 vCPUs (AMD EPYC).", "Together these used 7.1 vCPU-hours."]}}